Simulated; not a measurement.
{"formula": "Ni3S2", "space_group": "R32", "property": "relaxed structure and ground state", "method": {"name": "rVV10", "program": "VASP 6.6.1", "in_general": "The crystal is relaxed with density functional theory in VASP, a plane-wave PAW code, using rVV10, a nonlocal van der Waals functional, with spin. DFT starts from a learned potential's guess (PET-MAD or PET-OMat) where that lies near the starting structure, and from the starting structure too where the guess goes far. A few collinear magnetic orders are tried wherever a moment survives, and the relaxation keeps the starting symmetry unless such an order lowers it. All this is at 0 K, for perfectly ordered crystals, without zero-point energy, spin–orbit coupling or a Hubbard U. VASP gives the energies, forces and stresses, and our own optimiser moves the atoms and the cell, with the stress corrected for the finite cutoff."}, "structure": {"cell": {"a": 5.78, "c": 7.172}, "sites": [["Ni", "9d", 0.745, 0, 0], ["S", "6c", 0, 0, 0.2472]], "relaxed_in": "rVV10", "starting_structure": "a measured one from the Crystallography Open Database", "before_relaxation": {"space_group": "R32", "cell": {"a": 5.746, "c": 7.135}, "sites": [["Ni", "9d", 0.747, 0, 0], ["S", "6c", 0, 0, 0.245]]}}, "values": {"volume_Å3_per_atom": 13.83, "density_g_per_cm3": 5.77, "formation_energy_eV_per_atom": -0.348, "band_gap_eV": 0.0, "magnetic_order": "none"}, "measured": ["Measured at an unlisted temperature: a = 5.746 Å and c = 7.135 Å (Fleet, American Mineralogist 62, 341, 1977; COD 9000564). The relaxed volume is 1.7% larger. In the measured cell, the relaxed fractional coordinates put every atom within 0.02 Å of its measured place."], "notes_on_the_results": {"notes": ["Relaxed Ni₃S₂: space group R32, 5 atoms in the primitive cell, 13.83 Å³ per atom, 5.77 g/cm³", "Neighbours: Ni has 4 S (2 at 2.27 and 2 at 2.31 Å) and 4 Ni (2 at 2.52 and 2 at 2.55 Å) [NiS₄ tetrahedron, angles 101 to 127°]. S has 6 Ni (3 at 2.27 and 3 at 2.31 Å).", "Formation energy: −0.348 eV per atom, from ferromagnetic fcc Ni (space group Fm-3m) and orthorhombic S₈ (space group Fddd).", "Magnetism: no moments. No lower state came from starting with parallel spins.", "Band gap (rVV10): none, so it is a metal. The density of states at the Fermi level, averaged over about 0.1 eV, is 0.44 per eV per atom."]}, "run_times": {"this_calculation": ["The learned potential PET-OMat, first guess at the structure, which DFT may not use (5 atoms): 16 s on 4 vCPUs (Intel Xeon).", "VASP, rVV10 single point, 5 runs (5 atoms): from 28 s (80 k-points, spin-polarised, light settings) to 60 s (500 k-points, spin-polarised, light settings) on 16 vCPUs (AMD EPYC), summing to 3.5 min.", "The learned potential PET-OMat, finite-difference Hessian to precondition DFT's relaxation (5 atoms): 10 s on 4 vCPUs (Intel Xeon).", "VASP, rVV10 relaxation (5 atoms, 320 k-points, 4 steps): 2.1 min on 16 vCPUs (AMD EPYC).", "VASP, rVV10 single point with band energies (5 atoms, 686 k-points, bands at 182 k-points): 79 s on 16 vCPUs (AMD EPYC).", "Together these used 1.9 vCPU-hours."]}}